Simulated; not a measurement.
{"material": "amorphous Ga₀.₇Sc₀.₃O₁.₂₉N₀.₁₄ on Si", "family": "amorphous insulators on silicon, germanium and other cubic channels", "design": {"channel": "Si", "host": "Ga", "guest": "Sc", "share": 0.3, "nitrogen": 0.1}, "what": "one periodic stack of amorphous Ga₀.₇Sc₀.₃O₁.₂₉N₀.₁₄ and Si(001), with two interfaces", "formula": "Ga37Sc16N9O82Si88", "method": "A stack is periodic, with two abrupt interfaces on Si(001), and has no native oxide, interlayer, hydrogen or fixed charge. The insulator has just enough extra anions to take the electrons of the faces' cut bonds. The insulator was melted and quenched between the faces by the learned potential PET-MAD, with every mass set to 25 u, under restraints that keep the channel whole, its back bonds free of anions, the anions apart and the film unpolarised. Then r²SCAN relaxed it for up to about eight steps at one k-point, with the channel's inner planes held, and lined up the two sides by the potentials at their atoms. The insulator's edges are medians over 6 cells of the glass alone, which PET-MAD quenched and r²SCAN relaxed. They are from PBE0 with 1/ε∞ of exact exchange, in one snapshot of PET-MAD's zero-point and 300 K vibrations. The channel's edges are HSE06's at r²SCAN's lattice, with the valence edge raised as spin–orbit coupling raises r²SCAN's. The code is our DFT code, but for the channel's lattice and spin–orbit shift and the glass's ε∞, which are VASP's.", "check_against_measurements": {"summary": "This method failed its check, against internal photoemission from one group on 12 channels and photoemission from seven groups on silicon. Between channels, a change in the insulator's conduction edge over the channel's valence edge was 0.68 eV off (root mean square), where 0.5 was allowed and predicting no change gives 0.70. A change of insulator was 0.69 eV off for electrons, against 0.64, and 0.87 for holes, against 0.92. Without silica, both were about twice as far off as predicting no change. Against internal photoemission, the conduction edges of insulators other than silica lay 0.5 eV too low on silicon, on average, and 0.5 eV too high on germanium. Barriers for holes were 0.7 eV too high on average, and Al₂O₃'s and HfO₂'s on silicon 0.9 to 2.3 eV too high. Nine of the alloy channels weren't compared, SiGe among them. The channel's gap, which the barrier for electrons subtracts, is unchecked, as are the density, the permittivity and the bonds.", "properties": {}}, "caveats": ["The potential feels no long-range field, and it sets where the ions near the interface end up, and so the interface's dipole. Melting eight pairs again in r²SCAN moved their mean barriers by up to 0.7 eV, and the standard errors leave that out.", "A stack has a gap if r²SCAN gives it over 0.3 eV at its one k-point. The others are averaged in, and the mean is unsound if they are the majority.", "By our own rule, a cell is partly crystallised if its cations' strongest Bragg peak is over half a perfect crystal's. Glassy ones have 0.15 to 0.4 of it, and some lie between.", "The hybrid's gaps of these glasses can miss those of real films by about 2 eV either way. Silica's is 9.9 eV against a measured 8.9 (Afanas'ev and Stesmans, 2000)."], "this_stack": {"electron_barrier_ev": -0.147, "hole_barrier_ev": 3.754, "r2scan_gap_at_one_k_point_ev": 0.633}, "mean_of_all_stacks": {"electron_barrier_ev": null, "hole_barrier_ev": null, "percent_with_a_gap": 10.0}, "partly_crystallised": false, "strongest_bragg_peak_of_the_cations": 0.279, "mean_atom_of_the_channel_faces": {"bonds_to_insulator_anions": 2.0, "bonds_to_insulator_cations": 0.062, "bonds_along_the_face": 0.0, "share_with_under_four_bonds": 0.0}, "largest_force_left_ev_angstrom": 0.058, "quench_ps": 14.7, "structure_from_learned_potential": {"lattice_angstrom": [[10.88, 0.0, 0.0], [0.0, 10.88, 0.0], [0.0, 0.0, 31.211]], "sites_fractional": [["Si", 0.0324, 0.0132, 0.4379], ["Si", 0.2234, 0.2353, 0.4324], ["Si", 0.0386, 0.524, 0.4372], ["Si", 0.2404, 0.74, 0.4384], ["Si", 0.5178, 0.0291, 0.442], ["Si", 0.7266, 0.2346, 0.4322], ["Si", 0.5182, 0.5147, 0.4353], ["Si", 0.7277, 0.725, 0.4436], ["Si", 0.1222, 0.3771, 0.3894], ["Si", 0.3747, 0.125, 0.3942], ["Si", 0.1314, 0.8742, 0.3921], ["Si", 0.3749, 0.6261, 0.394], ["Si", 0.6215, 0.3751, 0.3893], ["Si", 0.8786, 0.1199, 0.3956], ["Si", 0.6232, 0.8753, 0.3996], ["Si", 0.8789, 0.6275, 0.3982], ["Si", 0.9946, 0.2485, 0.3488], ["Si", 0.2537, 0.9999, 0.3488], ["Si", 0.9987, 0.751, 0.3504], ["Si", 0.2532, 0.5012, 0.3485], ["Si", 0.496, 0.2487, 0.3481], ["Si", 0.7498, 0.9963, 0.3518], ["Si", 0.5014, 0.7527, 0.3512], ["Si", 0.7552, 0.5031, 0.3502], ["Si", 0.125, 0.125, 0.305], ["Si", 0.375, 0.375, 0.305], ["Si", 0.125, 0.625, 0.305], ["Si", 0.375, 0.875, 0.305], ["Si", 0.625, 0.125, 0.305], ["Si", 0.875, 0.375, 0.305], ["Si", 0.625, 0.625, 0.305], ["Si", 0.875, 0.875, 0.305], ["Si", 0.0, 0.0, 0.2614], ["Si", 0.25, 0.25, 0.2614], ["Si", 0.0, 0.5, 0.2614], ["Si", 0.25, 0.75, 0.2614], ["Si", 0.5, 0.0, 0.2614], ["Si", 0.75, 0.25, 0.2614], ["Si", 0.5, 0.5, 0.2614], ["Si", 0.75, 0.75, 0.2614], ["Si", 0.125, 0.375, 0.2179], ["Si", 0.375, 0.125, 0.2179], ["Si", 0.125, 0.875, 0.2179], ["Si", 0.375, 0.625, 0.2179], ["Si", 0.625, 0.375, 0.2179], ["Si", 0.875, 0.125, 0.2179], ["Si", 0.625, 0.875, 0.2179], ["Si", 0.875, 0.625, 0.2179], ["Si", 0.0, 0.25, 0.1743], ["Si", 0.25, 0.0, 0.1743], ["Si", 0.0, 0.75, 0.1743], ["Si", 0.25, 0.5, 0.1743], ["Si", 0.5, 0.25, 0.1743], ["Si", 0.75, 0.0, 0.1743], ["Si", 0.5, 0.75, 0.1743], ["Si", 0.75, 0.5, 0.1743], ["Si", 0.125, 0.125, 0.1307], ["Si", 0.375, 0.375, 0.1307], ["Si", 0.125, 0.625, 0.1307], ["Si", 0.375, 0.875, 0.1307], ["Si", 0.625, 0.125, 0.1307], ["Si", 0.875, 0.375, 0.1307], ["Si", 0.625, 0.625, 0.1307], ["Si", 0.875, 0.875, 0.1307], ["Si", 0.0013, 0.9985, 0.0849], ["Si", 0.2536, 0.2462, 0.0839], ["Si", 0.9963, 0.5032, 0.0874], ["Si", 0.2532, 0.7463, 0.0856], ["Si", 0.4955, 0.0064, 0.0856], ["Si", 0.7531, 0.2481, 0.0881], ["Si", 0.5024, 0.4966, 0.085], ["Si", 0.7482, 0.7527, 0.0851], ["Si", 0.1244, 0.38, 0.0452], ["Si", 0.3752, 0.1219, 0.0344], ["Si", 0.1237, 0.8666, 0.0409], ["Si", 0.3833, 0.6251, 0.0398], ["Si", 0.6303, 0.3655, 0.0429], ["Si", 0.8777, 0.131, 0.0424], ["Si", 0.6242, 0.8856, 0.0429], ["Si", 0.8719, 0.6239, 0.0411], ["Si", 0.9845, 0.2806, 0.9995], ["Si", 0.2648, 0.9606, 0.9929], ["Si", 0.0217, 0.716, 0.9962], ["Si", 0.2324, 0.5144, 0.9996], ["Si", 0.5389, 0.2248, 0.9927], ["Si", 0.7399, 0.022, 0.9976], ["Si", 0.4872, 0.78, 0.9974], ["Si", 0.7683, 0.4761, 0.9985], ["O", 0.9404, 0.9335, 0.886], ["Ga", 0.1995, 0.3208, 0.7833], ["Ga", 0.8034, 0.3921, 0.9226], ["Sc", 0.6238, 0.3966, 0.5228], ["O", 0.0424, 0.1225, 0.7031], ["O", 0.4376, 0.9777, 0.5778], ["O", 0.835, 0.9664, 0.9605], ["Ga", 0.5411, 0.9779, 0.7492], ["Ga", 0.8622, 0.0538, 0.5832], ["O", 0.7928, 0.8511, 0.8049], ["O", 0.1942, 0.9941, 0.7561], ["O", 0.801, 0.2305, 0.9012], ["O", 0.7092, 0.9844, 0.5602], ["O", 0.2656, 0.3173, 0.4719], ["Ga", 0.5792, 0.6901, 0.9072], ["Ga", 0.7152, 0.2676, 0.6156], ["Ga", 0.7501, 0.7424, 0.6887], ["O", 0.8415, 0.1508, 0.8193], ["O", 0.701, 0.9855, 0.8776], ["Ga", 0.1051, 0.5279, 0.5337], ["Sc", 0.0063, 0.9175, 0.6964], ["O", 0.2185, 0.9374, 0.5529], ["Ga", 0.2776, 0.591, 0.7562], ["O", 0.7302, 0.2568, 0.5568], ["O", 0.7643, 0.3116, 0.4746], ["O", 0.5156, 0.2643, 0.706], ["O", 0.0096, 0.4654, 0.4846], ["O", 0.8412, 0.6037, 0.7045], ["Ga", 0.6246, 0.2542, 0.7571], ["Ga", 0.8417, 0.9892, 0.8402], ["O", 0.2082, 0.4887, 0.7976], ["Sc", 0.9404, 0.2788, 0.8511], ["Sc", 0.2481, 0.6217, 0.652], ["Ga", 0.4288, 0.2458, 0.8427], ["N", 0.6581, 0.6146, 0.8165], ["Sc", 0.7917, 0.4204, 0.7], ["Ga", 0.6457, 0.7686, 0.7938], ["O", 0.0468, 0.2511, 0.7924], ["O", 0.0782, 0.1585, 0.8773], ["O", 0.3023, 0.802, 0.4798], ["O", 0.7491, 0.7182, 0.8927], ["O", 0.3593, 0.7398, 0.6884], ["O", 0.3431, 0.3309, 0.8845], ["O", 0.5415, 0.525, 0.5716], ["Ga", 0.9548, 0.8038, 0.7911], ["O", 0.3438, 0.4492, 0.6545], ["O", 0.5154, 0.126, 0.8733], ["Ga", 0.935, 0.7529, 0.6074], ["O", 0.1387, 0.6319, 0.4513], ["O", 0.6276, 0.1303, 0.4484], ["O", 0.0296, 0.3971, 0.5619], ["Sc", 0.5555, 0.1086, 0.556], ["Sc", 0.2963, 0.9143, 0.6118], ["Ga", 0.4109, 0.6329, 0.5598], ["Ga", 0.5052, 0.6682, 0.7058], ["N", 0.4443, 0.5362, 0.7421], ["N", 0.3683, 0.8561, 0.9727], ["Sc", 0.1265, 0.577, 0.8486], ["O", 0.5097, 0.3059, 0.9502], ["O", 0.2733, 0.4384, 0.9556], ["Ga", 0.0092, 0.6218, 0.6995], ["O", 0.3383, 0.1248, 0.6503], ["Sc", 0.2311, 0.1108, 0.7072], ["N", 0.9834, 0.1383, 0.5465], ["Ga", 0.2826, 0.8668, 0.7242], ["N", 0.5075, 0.8771, 0.8008], ["O", 0.7862, 0.2232, 0.7236], ["O", 0.4008, 0.9949, 0.7164], ["O", 0.318, 0.7198, 0.6006], ["O", 0.5623, 0.1881, 0.6183], ["O", 0.2648, 0.2725, 0.5617], ["Ga", 0.6693, 0.8179, 0.5508], ["O", 0.9645, 0.9089, 0.5824], ["O", 0.1275, 0.1276, 0.4488], ["O", 0.2518, 0.7067, 0.8638], ["O", 0.0048, 0.9392, 0.4817], ["O", 0.0121, 0.7692, 0.7362], ["O", 0.9659, 0.6635, 0.8273], ["Ga", 0.8465, 0.6363, 0.5329], ["O", 0.0564, 0.6698, 0.6428], ["N", 0.7679, 0.7012, 0.5842], ["O", 0.6827, 0.416, 0.7517], ["O", 0.7035, 0.5037, 0.9512], ["Ga", 0.8037, 0.6055, 0.8486], ["O", 0.9639, 0.3933, 0.6869], ["O", 0.483, 0.4595, 0.4825], ["O", 0.8673, 0.832, 0.6596], ["Sc", 0.1761, 0.3063, 0.9114], ["O", 0.2794, 0.7549, 0.7724], ["Sc", 0.9243, 0.1313, 0.7618], ["O", 0.0626, 0.2182, 0.9592], ["Ga", 0.666, 0.5725, 0.61], ["O", 0.129, 0.2479, 0.6308], ["Ga", 0.3522, 0.3621, 0.5178], ["Ga", 0.5716, 0.4935, 0.7884], ["Ga", 0.0594, 0.9772, 0.5356], ["Ga", 0.9886, 0.2425, 0.6641], ["O", 0.4765, 0.0056, 0.4923], ["Ga", 0.5455, 0.9655, 0.8527], ["Ga", 0.3773, 0.8949, 0.523], ["O", 0.9972, 0.9687, 0.803], ["O", 0.0081, 0.6622, 0.549], ["Sc", 0.2982, 0.8465, 0.9094], ["N", 0.8849, 0.3832, 0.9773], ["O", 0.5884, 0.7339, 0.963], ["O", 0.2883, 0.1996, 0.8124], ["O", 0.1335, 0.6194, 0.9836], ["O", 0.4917, 0.2697, 0.5326], ["O", 0.6046, 0.103, 0.7796], ["O", 0.6274, 0.7765, 0.7309], ["Ga", 0.4264, 0.4302, 0.9248], ["O", 0.8591, 0.9849, 0.7263], ["O", 0.0836, 0.4155, 0.8752], ["Ga", 0.8457, 0.8319, 0.9221], ["O", 0.6191, 0.0155, 0.6902], ["Sc", 0.1658, 0.0545, 0.8193], ["O", 0.2829, 0.5226, 0.5376], ["O", 0.278, 0.946, 0.8518], ["O", 0.7868, 0.4824, 0.532], ["O", 0.263, 0.2951, 0.7281], ["O", 0.4842, 0.5584, 0.8963], ["O", 0.8418, 0.4484, 0.8674], ["Ga", 0.3516, 0.8081, 0.8246], ["Ga", 0.3986, 0.3898, 0.7095], ["N", 0.8419, 0.1535, 0.6363], ["O", 0.5036, 0.7683, 0.5369], ["Sc", 0.0213, 0.0529, 0.9278], ["Sc", 0.8901, 0.326, 0.5229], ["O", 0.9728, 0.7539, 0.9491], ["O", 0.5192, 0.3363, 0.804], ["O", 0.188, 0.983, 0.9455], ["O", 0.4757, 0.8263, 0.8839], ["Sc", 0.3092, 0.2882, 0.6224], ["Ga", 0.7735, 0.0815, 0.688], ["Ga", 0.663, 0.1309, 0.9102], ["N", 0.6371, 0.1153, 0.9702], ["Ga", 0.4999, 0.1221, 0.6702], ["O", 0.1696, 0.5741, 0.7106], ["O", 0.6267, 0.6144, 0.4471], ["O", 0.1896, 0.9203, 0.6723], ["Ga", 0.0986, 0.2441, 0.5716], ["O", 0.7163, 0.4254, 0.6378], ["O", 0.7635, 0.7526, 0.4955], ["O", 0.6172, 0.6594, 0.6599]]}, "structure_after_r2scan": {"lattice_angstrom": [[10.88, 0.0, 0.0], [0.0, 10.88, 0.0], [0.0, 0.0, 31.211]], "sites_fractional": [["Si", 0.0304, 0.014, 0.4376], ["Si", 0.2199, 0.2362, 0.4332], ["Si", 0.0344, 0.5268, 0.4369], ["Si", 0.2389, 0.7379, 0.4391], ["Si", 0.5187, 0.0318, 0.4419], ["Si", 0.7252, 0.2364, 0.4325], ["Si", 0.517, 0.5135, 0.4346], ["Si", 0.7243, 0.7227, 0.443], ["Si", 0.1199, 0.378, 0.39], ["Si", 0.3738, 0.1274, 0.3953], ["Si", 0.1312, 0.8743, 0.3929], ["Si", 0.3735, 0.6256, 0.3946], ["Si", 0.6211, 0.375, 0.3891], ["Si", 0.8773, 0.1215, 0.3963], ["Si", 0.6217, 0.8758, 0.4002], ["Si", 0.8771, 0.6295, 0.3979], ["Si", 0.9944, 0.2484, 0.3489], ["Si", 0.2538, 0.0003, 0.3492], ["Si", 0.9996, 0.7517, 0.3502], ["Si", 0.2521, 0.5006, 0.3486], ["Si", 0.4956, 0.2482, 0.348], ["Si", 0.7493, 0.997, 0.3518], ["Si", 0.5007, 0.7521, 0.3512], ["Si", 0.7545, 0.503, 0.3499], ["Si", 0.125, 0.125, 0.305], ["Si", 0.375, 0.375, 0.305], ["Si", 0.125, 0.625, 0.305], ["Si", 0.375, 0.875, 0.305], ["Si", 0.625, 0.125, 0.305], ["Si", 0.875, 0.375, 0.305], ["Si", 0.625, 0.625, 0.305], ["Si", 0.875, 0.875, 0.305], ["Si", 0.0, 0.0, 0.2614], ["Si", 0.25, 0.25, 0.2614], ["Si", 0.0, 0.5, 0.2614], ["Si", 0.25, 0.75, 0.2614], ["Si", 0.5, 0.0, 0.2614], ["Si", 0.75, 0.25, 0.2614], ["Si", 0.5, 0.5, 0.2614], ["Si", 0.75, 0.75, 0.2614], ["Si", 0.125, 0.375, 0.2179], ["Si", 0.375, 0.125, 0.2179], ["Si", 0.125, 0.875, 0.2179], ["Si", 0.375, 0.625, 0.2179], ["Si", 0.625, 0.375, 0.2179], ["Si", 0.875, 0.125, 0.2179], ["Si", 0.625, 0.875, 0.2179], ["Si", 0.875, 0.625, 0.2179], ["Si", 0.0, 0.25, 0.1743], ["Si", 0.25, 0.0, 0.1743], ["Si", 0.0, 0.75, 0.1743], ["Si", 0.25, 0.5, 0.1743], ["Si", 0.5, 0.25, 0.1743], ["Si", 0.75, 0.0, 0.1743], ["Si", 0.5, 0.75, 0.1743], ["Si", 0.75, 0.5, 0.1743], ["Si", 0.125, 0.125, 0.1307], ["Si", 0.375, 0.375, 0.1307], ["Si", 0.125, 0.625, 0.1307], ["Si", 0.375, 0.875, 0.1307], ["Si", 0.625, 0.125, 0.1307], ["Si", 0.875, 0.375, 0.1307], ["Si", 0.625, 0.625, 0.1307], ["Si", 0.875, 0.875, 0.1307], ["Si", 0.0011, 0.9982, 0.0854], ["Si", 0.2536, 0.2459, 0.0844], ["Si", 0.9961, 0.5029, 0.0876], ["Si", 0.253, 0.746, 0.0856], ["Si", 0.4954, 0.0066, 0.0856], ["Si", 0.7527, 0.2485, 0.0881], ["Si", 0.5018, 0.4965, 0.0854], ["Si", 0.748, 0.7529, 0.0856], ["Si", 0.1236, 0.3776, 0.0456], ["Si", 0.3734, 0.1222, 0.034], ["Si", 0.1219, 0.8666, 0.0412], ["Si", 0.3829, 0.6238, 0.0397], ["Si", 0.6285, 0.3659, 0.0431], ["Si", 0.878, 0.1299, 0.0427], ["Si", 0.6243, 0.8855, 0.0432], ["Si", 0.8701, 0.6237, 0.0415], ["Si", 0.9836, 0.279, 0.0003], ["Si", 0.2633, 0.9591, 0.9939], ["Si", 0.0205, 0.716, 0.9974], ["Si", 0.2296, 0.5135, 0.0007], ["Si", 0.5368, 0.2255, 0.9937], ["Si", 0.7389, 0.0224, 0.9985], ["Si", 0.4867, 0.7793, 0.9984], ["Si", 0.7677, 0.4749, 0.9995], ["O", 0.9367, 0.9329, 0.8865], ["Ga", 0.1947, 0.3193, 0.783], ["Ga", 0.8024, 0.3924, 0.9236], ["Sc", 0.6233, 0.3942, 0.5211], ["O", 0.0386, 0.1167, 0.7021], ["O", 0.4346, 0.9788, 0.5774], ["O", 0.8319, 0.9657, 0.9608], ["Ga", 0.5333, 0.978, 0.7504], ["Ga", 0.8579, 0.0536, 0.582], ["O", 0.7885, 0.8504, 0.805], ["O", 0.1928, 0.9958, 0.757], ["O", 0.7976, 0.2313, 0.9011], ["O", 0.7064, 0.982, 0.5595], ["O", 0.2533, 0.3181, 0.4743], ["Ga", 0.5786, 0.6884, 0.9087], ["Ga", 0.7108, 0.2643, 0.6146], ["Ga", 0.7461, 0.7354, 0.6882], ["O", 0.8391, 0.1482, 0.8194], ["O", 0.6974, 0.9856, 0.8783], ["Ga", 0.1039, 0.5295, 0.5318], ["Sc", 0.9996, 0.9166, 0.6939], ["O", 0.2157, 0.9403, 0.5528], ["Ga", 0.2733, 0.5896, 0.7555], ["O", 0.7274, 0.2513, 0.5562], ["O", 0.7615, 0.3169, 0.475], ["O", 0.5085, 0.2599, 0.7057], ["O", 0.9991, 0.4707, 0.4848], ["O", 0.8424, 0.5998, 0.7043], ["Ga", 0.6189, 0.2535, 0.7564], ["Ga", 0.8378, 0.9877, 0.8411], ["O", 0.202, 0.4876, 0.7966], ["Sc", 0.937, 0.2773, 0.8517], ["Sc", 0.2454, 0.6205, 0.6507], ["Ga", 0.4252, 0.2452, 0.8431], ["N", 0.6533, 0.613, 0.8166], ["Sc", 0.7898, 0.4174, 0.6986], ["Ga", 0.642, 0.7672, 0.7936], ["O", 0.0427, 0.2491, 0.7923], ["O", 0.0744, 0.1575, 0.8778], ["O", 0.2993, 0.7972, 0.4817], ["O", 0.7474, 0.7172, 0.8928], ["O", 0.3551, 0.7343, 0.6888], ["O", 0.3409, 0.3301, 0.885], ["O", 0.538, 0.5258, 0.5708], ["Ga", 0.9507, 0.8045, 0.7909], ["O", 0.338, 0.4451, 0.6541], ["O", 0.5112, 0.1252, 0.8737], ["Ga", 0.9321, 0.7524, 0.6058], ["O", 0.137, 0.6303, 0.4538], ["O", 0.6271, 0.1338, 0.4512], ["O", 0.0329, 0.3961, 0.5605], ["Sc", 0.5528, 0.1063, 0.5538], ["Sc", 0.2933, 0.9177, 0.6115], ["Ga", 0.4083, 0.635, 0.5589], ["Ga", 0.502, 0.6624, 0.705], ["N", 0.4386, 0.5322, 0.7418], ["N", 0.3661, 0.8543, 0.9737], ["Sc", 0.1221, 0.5755, 0.8482], ["O", 0.5074, 0.3063, 0.9509], ["O", 0.269, 0.4382, 0.9559], ["Ga", 0.0081, 0.6291, 0.6992], ["O", 0.3352, 0.1168, 0.6497], ["Sc", 0.2271, 0.1071, 0.7071], ["N", 0.9806, 0.1385, 0.5469], ["Ga", 0.277, 0.8642, 0.7244], ["N", 0.5048, 0.8761, 0.8016], ["O", 0.7793, 0.22, 0.7239], ["O", 0.396, 0.99, 0.7166], ["O", 0.3175, 0.7217, 0.6009], ["O", 0.5565, 0.1871, 0.618], ["O", 0.2659, 0.2713, 0.5615], ["Ga", 0.6684, 0.8156, 0.5494], ["O", 0.9631, 0.9101, 0.583], ["O", 0.1261, 0.1268, 0.4502], ["O", 0.2481, 0.7042, 0.8634], ["O", 0.0013, 0.9394, 0.4817], ["O", 0.0096, 0.7726, 0.7359], ["O", 0.9616, 0.6628, 0.8265], ["Ga", 0.8439, 0.6324, 0.5322], ["O", 0.0544, 0.6756, 0.6427], ["N", 0.7657, 0.7, 0.5834], ["O", 0.6773, 0.4155, 0.75], ["O", 0.7034, 0.5051, 0.9522], ["Ga", 0.7998, 0.6044, 0.8487], ["O", 0.9592, 0.3812, 0.6861], ["O", 0.4796, 0.4544, 0.4817], ["O", 0.8605, 0.8276, 0.6593], ["Sc", 0.1734, 0.3057, 0.912], ["O", 0.2763, 0.753, 0.7726], ["Sc", 0.9199, 0.1295, 0.7618], ["O", 0.0602, 0.2167, 0.9592], ["Ga", 0.6651, 0.5692, 0.6081], ["O", 0.1293, 0.24, 0.6297], ["Ga", 0.3517, 0.3634, 0.5171], ["Ga", 0.5685, 0.492, 0.7876], ["Ga", 0.0565, 0.9776, 0.535], ["Ga", 0.9866, 0.2341, 0.6619], ["O", 0.4754, 0.0071, 0.4926], ["Ga", 0.5418, 0.9639, 0.854], ["Ga", 0.3749, 0.8959, 0.5224], ["O", 0.9932, 0.9679, 0.8036], ["O", 0.004, 0.6599, 0.5499], ["Sc", 0.2971, 0.8445, 0.9106], ["N", 0.8827, 0.3808, 0.9783], ["O", 0.5894, 0.7384, 0.9635], ["O", 0.2836, 0.2006, 0.8132], ["O", 0.1314, 0.6188, 0.9847], ["O", 0.49, 0.2712, 0.5338], ["O", 0.5976, 0.1037, 0.7797], ["O", 0.6248, 0.7674, 0.7308], ["Ga", 0.4227, 0.4295, 0.9257], ["O", 0.8553, 0.983, 0.726], ["O", 0.0812, 0.4142, 0.8749], ["Ga", 0.8436, 0.8305, 0.923], ["O", 0.6143, 0.0135, 0.6911], ["Sc", 0.1612, 0.0548, 0.8205], ["O", 0.281, 0.5237, 0.5381], ["O", 0.2741, 0.9447, 0.852], ["O", 0.7839, 0.4781, 0.5372], ["O", 0.2586, 0.2915, 0.728], ["O", 0.48, 0.5598, 0.8981], ["O", 0.839, 0.4485, 0.8678], ["Ga", 0.3476, 0.8066, 0.8251], ["Ga", 0.3931, 0.387, 0.7089], ["N", 0.8366, 0.149, 0.6361], ["O", 0.5021, 0.77, 0.5372], ["Sc", 0.0192, 0.0507, 0.929], ["Sc", 0.8891, 0.3261, 0.5227], ["O", 0.9714, 0.7547, 0.9502], ["O", 0.518, 0.3351, 0.8045], ["O", 0.1866, 0.9813, 0.9461], ["O", 0.4726, 0.8254, 0.8847], ["Sc", 0.3119, 0.2826, 0.6214], ["Ga", 0.7681, 0.0792, 0.688], ["Ga", 0.6599, 0.1313, 0.9112], ["N", 0.6354, 0.116, 0.9714], ["Ga", 0.4965, 0.1176, 0.6696], ["O", 0.1655, 0.5748, 0.7098], ["O", 0.626, 0.6101, 0.4498], ["O", 0.1858, 0.9167, 0.6731], ["Ga", 0.0999, 0.243, 0.5702], ["O", 0.715, 0.4223, 0.6366], ["O", 0.7622, 0.7502, 0.4954], ["O", 0.6154, 0.6508, 0.6596]]}, "definitions": "The barrier for holes is the channel's valence edge less the insulator's, and that for electrons is the insulator's conduction edge less the channel's. By our own rule, the glass's valence edge passes over one filled level for every 20 anions, which in oxides usually puts it 0.2 to 0.7 eV under the highest, and with nitrogen can put it further. Its conduction edge passes over up to as many empty levels that are spread over fewer than ten atoms.", "notes_on_the_results": {"why_null": "Most of this design's stacks have no gap, so charge can cross their interfaces and pin the line-up. The mean barriers are left null, as are those of each stack with no gap."}, "run_times": ["r²SCAN and HSE06 on the channel's crystal in our DFT code (8 atoms): 26 s on 16 vCPUs (Intel Xeon).", "melt, quench and vibrations of the glass with PET-MAD, 6 runs (119 atoms): 2,604 to 2,888 s each on 4 vCPUs (AMD EPYC).", "r²SCAN relaxation of the glass in our DFT code, 6 runs (119 atoms): 227 to 955 s each on 16 vCPUs (AMD EPYC, Intel Xeon).", "levels of the glass in our DFT code, once with HSE06 and twice with dielectric-dependent PBE0, 6 runs (119 atoms): 336 to 1,006 s each on 16 vCPUs (AMD EPYC, Intel Xeon).", "melt and quench of the insulator on the channel with PET-MAD, 10 runs (232 atoms): 1,165 to 1,618 s each on 16 vCPUs (AMD EPYC).", "r²SCAN relaxation of the stack in our DFT code, 10 runs (232 atoms): 124 to 445 s each on 16 vCPUs (AMD EPYC, Intel Xeon)."]}